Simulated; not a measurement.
{"formula": "PdTiO4", "space_group": "Cmmm", "property": "orbital make-up of the electronic states", "method": {"name": "r²SCAN, with Löwdin's projections of the states", "program": "our DFT code", "known_error": "In our tests on 61 crystals, our DFT code and VASP agreed within 0.05 eV on a centre and 1 point on a share nine times in ten, but another choice of orbitals often changes a share by 10 to 60% of itself, and typically moves a centre by 0.1 eV, or by 0.3 for an early metal's d and 0.7 for a metal's p."}, "notes": ["Our DFT code projects the states on free atoms' orbitals, made orthogonal by Löwdin's method, and our own script averages over energy, so counts and shares are approximate.", "A shell's centre is the mean energy of the middle 80% of its filled states, over all its element's atoms, and its marks are the means around their 10% and 90% points. Its count includes its share of the bonds, so a formally empty shell has one too.", "What a shell has below the lowest energy that is counted, as in the 2s bands of N, O and F, is left out, so its count can be short.", "Energies are from the Fermi level, and states are counted down to −12 eV. A shell may have gaps between its marks, so its centre is a mean and needn't be a level. Weight in a distant band can pull a mark far out, and the centre too.", "Densities of states are of both spins, and are converged to about 5%, except beside narrow peaks and in dips. Those at the Fermi level are averaged over about 0.1 eV, so beside a steep edge they take in its tail.", "The rest of the states lies in shells that aren't named, such as most elements' outer s, or in no orbital, as between the atoms. Most metals' empty p shells aren't projected on, so their neighbours' counts and shares take in part of that weight."], "caution": "The crystal's structure or ground state is in some doubt; see the notes after the results.", "values": {"filled_shells": {"Pd 4d": {"electrons_per_atom": 7.8, "centre_eV": -4.54, "lower_mark_eV": -7.0, "upper_mark_eV": -1.5}, "Ti 3d": {"electrons_per_atom": 1.9, "centre_eV": -4.24, "lower_mark_eV": -6.6, "upper_mark_eV": -2.0}, "O 2p": {"electrons_per_atom": 4.8, "centre_eV": -3.71, "lower_mark_eV": -6.6, "upper_mark_eV": -1.3}}, "states_at_the_fermi_level_per_eV_per_atom": 0.019, "mean_states_per_eV_per_atom_in_ranges_from_the_fermi_level": {"−1.5 to 0 eV": 0.38, "−0.3 to 0 eV": 0.069, "0 to 0.3 eV": 0.024, "0 to 1.5 eV": 0.25}, "shares_at_the_fermi_level_percent": {"O 2p": 60, "Pd 4d": 30, "Ti 3d": 8, "the rest": 3}, "states_at_the_fermi_level_per_eV_per_atom_of_its_element": {"Pd 4d": 0.033, "Ti 3d": 0.009, "O 2p": 0.017}}, "structure": {"cell": {"a": 6.418, "b": 6.478, "c": 3.035}, "sites": [["Pd", "2a", 0, 0, 0], ["Ti", "2c", 0.5, 0, 0.5], ["O", "4g", 0.3089, 0, 0], ["O", "4j", 0, 0.1965, 0.5]], "relaxed_in": "r²SCAN", "starting_structure": "a calculated one from the Open Quantum Materials Database"}, "ground_state": {"method": "r²SCAN", "program": "our DFT code", "energy_above_hull_meV_per_atom": 26, "magnetic_order": "none"}, "notes_on_the_results": {"notes": ["Within 1.5 eV of the Fermi level the density of states, per eV and atom and averaged over about 0.1 eV, is highest (0.90) at the lower end of that range. Within 1.5 eV of the Fermi level it is lowest (0.012) at +0.05 eV.", "The remaining notes are on the crystal's structure and ground state.", "The ground state's bands, in r²SCAN, touch or overlap only slightly, and that functional can close a real gap."]}, "run_times": {"this_property": ["Our DFT code, r²SCAN single point with density of states (6 atoms, 768 k-points, 4,950-point k-mesh for the density of states): 12 s on 16 vCPUs (AMD EPYC)."]}}